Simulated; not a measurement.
{"series": "On fluorides and fluorinated surfaces, a metal atom takes 3 H in exchange for the surface's halide", "what_changes": "the surface", "about": "These values are gathered from the members' own records, and the series may have further members that aren't given here. A pair of members is compared in the methods that have both. The methods disagree on it if two put it in opposite orders, each by more than any stated margin, and it's otherwise too close to tell if one is within that margin. Signs are counted likewise. A percentage is null where the mean size is within the margin. Agreement between methods doesn't show that they're right.", "quantities": [{"quantity": "the energy to take up the last ligand from its acid, in eV", "methods_and_checks": ["A model of a step in thermal atomic layer etching. Materials and reagents are varied systematically, so this pair needn't be a known or workable etch. Each value is the energy of its equation's right side less the left, so a large positive one is a very unfavourable step. What isn't in square brackets is a gas. Each gas is the one written molecule, though some would condense or form dimers, as those of Al and Ga do strongly. Plane-wave PAW DFT, with no zero-point terms. Learned potentials proposed the structures, r²SCAN+rVV10 converged them, and any other method is a single point on those. RPBE has no dispersion term, so can put a state that dispersion binds, as it does a large adsorbed molecule, far too high. This sort missed our check against the temperatures at which chlorosilanes and TiCl₄ begin to etch fluoride powders, which tests only an order. Over 17 cases, the energy of an atom's whole removal from one flat face in r²SCAN+rVV10 put 28 of 38 like pairs (74%) in the measured order, where the mark was 75% and chance gives 50%. Those cases rest on seven slabs, and no other ligand or sort of surface was tested. With two or more ligands on the atom, one search alone can miss a far lower form. "], "members": [{"member": "GaF₃(01-12) at its fivefold site", "note": "[Ga with 2 H] + H₂ → [Ga with 3 H] + HF. By a learned potential, the surface with 3 H on its Ga atom and 3 F fewer is metastable by about 3.1 eV.", "r²SCAN+rVV10": 1.4, "HSE06-D3(BJ)": 1.12, "rev-vdW-DF2": 1.13, "RPBE": 0.83, "ωB97M-V": 1.34}, {"member": "HfF₄(-111)", "note": "[Hf with 2 H] + H₂ → [Hf with 3 H] + HF. With 2 H, a form with a ligand on a neighbouring atom may lie lower. With 2 H, 1 H lies under the surface, and no way there was calculated. So that state's energy isn't that of binding on top. With 3 H, a form with a ligand on a neighbouring atom may lie lower. With 3 H, 1 H lies under the surface, and no way there was calculated. So that state's energy isn't that of binding on top. This slab ends otherwise than ZrF₄'s of the same face, with two terminal F on the site for one, so their difference isn't the element's.", "r²SCAN+rVV10": 2.08, "HSE06-D3(BJ)": 1.79, "rev-vdW-DF2": 1.92, "RPBE": 1.66, "ωB97M-V": 1.99}, {"member": "HfF₄(100)", "note": "[Hf with 2 H] + H₂ → [Hf with 3 H] + HF. With 2 H, a form with a ligand on a neighbouring atom may lie lower. With 2 H, 1 H lies under the surface, and no way there was calculated. So that state's energy isn't that of binding on top. With 3 H, a form with a ligand on a neighbouring atom may lie lower. With 3 H, 2 H lie under the surface, and no way there was calculated. So that state's energy isn't that of binding on top.", "r²SCAN+rVV10": 2.26, "HSE06-D3(BJ)": 1.97, "rev-vdW-DF2": 2.07, "RPBE": 1.79, "ωB97M-V": 2.17}, {"member": "HfF₄(100) with one added HfF₄ unit", "note": "[Hf with 2 H] + H₂ → [Hf with 3 H] + HF. It starts from a rebuilt surface, 0.09 eV below the prepared one in r²SCAN+rVV10, in which the Hf atom has 6 F as neighbours. HSE06-D3(BJ), rev-vdW-DF2 and above all RPBE put the prepared surface below the rebuilt one, which shifts their values wherever only one side is rebuilt. With 2 H, a form with a ligand on a neighbouring atom may lie lower. With 2 H, the Hf atom has moved 2.8 Å from its place in the rebuilt surface. With 3 H, a form with a ligand on a neighbouring atom may lie lower. With 3 H, 1 H lies under the surface, and no way there was calculated. So that state's energy isn't that of binding on top. With 3 H, the Hf atom has moved 2.8 Å from its place in the rebuilt surface.", "r²SCAN+rVV10": 1.79, "HSE06-D3(BJ)": 1.43, "rev-vdW-DF2": 1.57, "RPBE": 1.18}, {"member": "InF₃(01-12)", "note": "[In with 2 H] + H₂ → [In with 3 H] + HF. With 2 H, a ligand is mainly bonded to a neighbouring In atom. With 3 H, a ligand is mainly bonded to a neighbouring In atom. By a learned potential, the surface with 3 H on its In atom and 3 F fewer is metastable by about 1.8 eV.", "r²SCAN+rVV10": 1.17, "HSE06-D3(BJ)": 0.9, "rev-vdW-DF2": 0.93, "RPBE": 0.73, "ωB97M-V": 1.11}, {"member": "LaF₃(0001)", "note": "[La with 2 H] + H₂ → [La with 3 H] + HF. With 2 H, a form with a ligand on a neighbouring atom may lie lower. With 3 H, a form with a ligand on a neighbouring atom may lie lower. With 3 H, 1 H lies under the surface, and no way there was calculated. So that state's energy isn't that of binding on top.", "r²SCAN+rVV10": 2.42, "HSE06-D3(BJ)": 2.11, "rev-vdW-DF2": 2.27, "RPBE": 1.99, "ωB97M-V": 2.34}, {"member": "SnF₄(001)", "note": "[Sn with 2 H] + H₂ → [Sn with 3 H] + HF. With 2 H, 1 H lies under the surface, and no way there was calculated. So that state's energy isn't that of binding on top. With 3 H, 1 H lies under the surface, and no way there was calculated. So that state's energy isn't that of binding on top. By a learned potential, the surface with 3 H on its Sn atom and 3 F fewer is metastable by about 1.2 eV.", "r²SCAN+rVV10": 1.25, "HSE06-D3(BJ)": 1.0, "rev-vdW-DF2": 0.95, "ωB97M-V": 1.18}, {"member": "YF₃(010)", "note": "[Y with 2 H] + H₂ → [Y with 3 H] + HF. With 2 H, a form with a ligand on a neighbouring atom may lie lower. With 2 H, 2 H lie under the surface, and no way there was calculated. So that state's energy isn't that of binding on top. With 3 H, a form with a ligand on a neighbouring atom may lie lower. With 3 H, 2 H lie under the surface, and no way there was calculated. So that state's energy isn't that of binding on top.", "r²SCAN+rVV10": 2.46, "HSE06-D3(BJ)": 2.22, "rev-vdW-DF2": 2.36, "RPBE": 2.16, "ωB97M-V": 2.36}, {"member": "amorphous AlF₃", "note": "[Al with 2 H] + H₂ → [Al with 3 H] + HF. Its own record lists a doubt.", "r²SCAN+rVV10": 2.35, "HSE06-D3(BJ)": 2.09, "rev-vdW-DF2": 2.14, "RPBE": 1.87, "ωB97M-V": 2.26}, {"member": "amorphous AlOF", "note": "No reliable value was found."}, {"member": "amorphous Al₂O₃ with 7.2 F per nm²", "note": "[Al with 2 H] + H₂ → [Al with 3 H] + HF. With 2 H, the Al atom has moved 2.7 Å from its site. With 3 H, the Al atom has moved 2.8 Å from its site. By a learned potential, the surface with 3 H on its Al atom and 3 F fewer is metastable by about 0.4 eV. The whole face can rebuild to a lower form. Its own record lists a doubt.", "r²SCAN+rVV10": 2.26, "HSE06-D3(BJ)": 2.02, "rev-vdW-DF2": 2.09, "RPBE": 1.87, "ωB97M-V": 2.19}, {"member": "amorphous HfF₄", "note": "[Hf with 2 H] + H₂ → [Hf with 3 H] + HF. With 2 H, a form with a ligand on a neighbouring atom may lie lower. With 2 H, 1 H lies under the surface, and no way there was calculated. So that state's energy isn't that of binding on top. With 3 H, a form with a ligand on a neighbouring atom may lie lower. With 3 H, 2 H lie under the surface, and no way there was calculated. So that state's energy isn't that of binding on top. With 3 H, 1 of the surface's own F has gone to a new site, and that state's energy includes this, on which the methods can differ much. Its own record lists a doubt.", "r²SCAN+rVV10": 2.08, "HSE06-D3(BJ)": 1.67, "rev-vdW-DF2": 1.86, "RPBE": 1.44, "ωB97M-V": 1.93}, {"member": "amorphous HfOF₂", "note": "[Hf with 2 H] + H₂ → [Hf with 3 H] + HF. It starts from a rebuilt surface, 0.24 eV below the prepared one in r²SCAN+rVV10, in which the Hf atom has moved 2.1 Å and has 6 F and 1 O as neighbours. With 2 H, a form with a ligand on a neighbouring atom may lie lower. With 2 H, 1 H lies under the surface, and no way there was calculated. So that state's energy isn't that of binding on top. With 3 H, a form with a ligand on a neighbouring atom may lie lower. Its own record lists a doubt.", "r²SCAN+rVV10": 1.93, "HSE06-D3(BJ)": 1.62, "rev-vdW-DF2": 1.76, "RPBE": 1.49, "ωB97M-V": 1.83}, {"member": "amorphous HfO₂ with 6.7 F per nm²", "note": "[Hf with 2 H] + H₂ → [Hf with 3 H] + HF. It starts from a rebuilt surface, 0.21 eV below the prepared one in r²SCAN+rVV10, in which the Hf atom has 5 F and 1 O as neighbours. An O and an F beside that atom have traded sites. With 2 H, a form with a ligand on a neighbouring atom may lie lower. With 2 H, 1 H lies under the surface, and no way there was calculated. So that state's energy isn't that of binding on top. With 3 H, a form with a ligand on a neighbouring atom may lie lower. The whole face can rebuild to a lower form. Its own record lists a doubt.", "r²SCAN+rVV10": 2.07, "HSE06-D3(BJ)": 1.81, "rev-vdW-DF2": 1.95, "RPBE": 1.75, "ωB97M-V": 1.98}, {"member": "amorphous ZrF₄", "note": "[Zr with 2 H] + H₂ → [Zr with 3 H] + HF. With 2 H, a form with a ligand on a neighbouring atom may lie lower. With 2 H, 2 H lie under the surface, and no way there was calculated. So that state's energy isn't that of binding on top. With 3 H, a form with a ligand on a neighbouring atom may lie lower. With 3 H, 1 H lies under the surface, and no way there was calculated. So that state's energy isn't that of binding on top. Its own record lists a doubt.", "r²SCAN+rVV10": 2.06, "HSE06-D3(BJ)": 1.76, "rev-vdW-DF2": 1.91, "RPBE": 1.63, "ωB97M-V": 1.99}, {"member": "fluorinated anatase TiO₂(101), with 10.3 F per nm²", "note": "[Ti with 2 H] + H₂ → [Ti with 3 H] + HF. With 3 H, 1 H lies under the surface, and no way there was calculated. So that state's energy isn't that of binding on top. With 3 H, 1 of the surface's own O has changed site. That state's energy includes this, on which the methods can differ much. By a learned potential, the surface with 3 H on its Ti atom and 3 F fewer is metastable by about 3.5 eV.", "r²SCAN+rVV10": 2.7, "HSE06-D3(BJ)": 2.55, "rev-vdW-DF2": 2.48, "RPBE": 2.34, "ωB97M-V": 2.95}, {"member": "fluorinated bixbyite In₂O₃(111), with 3.4 F per nm²", "note": "[In with 2 H] + H₂ → [In with 3 H] + HF. By a learned potential, the surface with 3 H on its In atom and 3 F fewer is metastable by about 2.7 eV.", "r²SCAN+rVV10": 1.65, "HSE06-D3(BJ)": 1.35, "rev-vdW-DF2": 1.45, "RPBE": 1.26, "ωB97M-V": 1.58}, {"member": "fluorinated bixbyite Y₂O₃(111), with 3.1 F per nm²", "note": "[Y with 2 H] + H₂ → [Y with 3 H] + HF. With 2 H, a form with a ligand on a neighbouring atom may lie lower. With 3 H, a form with a ligand on a neighbouring atom may lie lower.", "r²SCAN+rVV10": 2.48, "HSE06-D3(BJ)": 2.24, "rev-vdW-DF2": 2.37, "RPBE": 2.18, "ωB97M-V": 2.38}, {"member": "fluorinated monoclinic HfO₂(-111), with 18.3 F per nm²", "note": "[Hf with 2 H] + H₂ → [Hf with 3 H] + HF. It starts from a rebuilt surface, 1.19 eV below the prepared one in r²SCAN+rVV10, in which the Hf atom has already come out onto the surface, 6.3 Å from its site, and has 6 F as neighbours. An O and an F have also traded sites 8 Å from that atom, which gives 0.2 eV of that gain. With 2 H, a form with a ligand on a neighbouring atom may lie lower. With 2 H, 1 of the surface's own O has changed site. That state's energy includes this, on which the methods can differ much. With 2 H, the Hf atom has sunk back towards the slab, which undoes part of the rebuilding. With 3 H, a form with a ligand on a neighbouring atom may lie lower. With 3 H, 1 H lies under the surface, and no way there was calculated. So that state's energy isn't that of binding on top. With 3 H, 2 of the surface's own O have changed site. That state's energy includes this, on which the methods can differ much. With 3 H, the Hf atom has sunk back towards the slab, which undoes part of the rebuilding. The whole face can rebuild to a lower form. Its own record lists a doubt.", "r²SCAN+rVV10": 2.17, "HSE06-D3(BJ)": 1.82, "rev-vdW-DF2": 1.97, "ωB97M-V": 2.07}, {"member": "fluorinated monoclinic ZrO₂(-111), with 18.0 F per nm²", "note": "[Zr with 2 H] + H₂ → [Zr with 3 H] + HF. It starts from a rebuilt surface, 0.85 eV below the prepared one in r²SCAN+rVV10, in which the Zr atom has already come out onto the surface, 6.4 Å from its site, and has 6 F as neighbours. An O and an F have also traded sites 8 Å from that atom, which gives 0.2 eV of that gain. With 2 H, a form with a ligand on a neighbouring atom may lie lower. With 2 H, 1 of the surface's own O has changed site. That state's energy includes this, on which the methods can differ much. With 2 H, the Zr atom has sunk back towards the slab, which undoes part of the rebuilding. With 3 H, a form with a ligand on a neighbouring atom may lie lower. With 3 H, 1 H lies under the surface, and no way there was calculated. So that state's energy isn't that of binding on top. With 3 H, 2 of the surface's own O have changed site. That state's energy includes this, on which the methods can differ much. With 3 H, the Zr atom has sunk back towards the slab, which undoes part of the rebuilding. The whole face can rebuild to a lower form. Its own record lists a doubt.", "r²SCAN+rVV10": 2.13, "HSE06-D3(BJ)": 1.79, "rev-vdW-DF2": 1.96, "RPBE": 1.68, "ωB97M-V": 2.05}, {"member": "fluorinated rutile SnO₂(110), with 9.3 F per nm²", "note": "[Sn with 2 H] + H₂ → [Sn with 3 H] + HF. With 2 H, 1 of the surface's own O has changed site. That state's energy includes this, on which the methods can differ much. With 3 H, 2 of the surface's own O have changed site. That state's energy includes this, on which the methods can differ much. With 3 H, the Sn atom has moved 5.9 Å from its site, and is already partly removed. By a learned potential, the surface with 3 H on its Sn atom and 3 F fewer is metastable by about 4.8 eV. Its own record lists a doubt.", "r²SCAN+rVV10": 1.87, "HSE06-D3(BJ)": 1.6, "rev-vdW-DF2": 1.33, "RPBE": 0.33, "ωB97M-V": 1.61}, {"member": "fluorinated α-Al₂O₃(0001), with 10.2 F per nm²", "note": "One of its states wasn't found as a sound minimum, though it may have one."}, {"member": "fluorinated α-Al₂O₃(0001), with 15.3 F per nm²", "note": "[Al with 2 H] + H₂ → [Al with 3 H] + HF. Its own record lists a doubt.", "r²SCAN+rVV10": 2.2, "HSE06-D3(BJ)": 1.92, "rev-vdW-DF2": 2.01, "RPBE": 1.71, "ωB97M-V": 2.11}, {"member": "fluorinated β-Ga₂O₃(010), with 11.6 F per nm²", "note": "One of its states wasn't found as a sound minimum, though it may have one."}, {"member": "α-AlF₃(01-12) at its fivefold site", "note": "[Al with 2 H] + H₂ → [Al with 3 H] + HF. With 2 H, a form with a ligand on a neighbouring atom may lie lower. With 2 H, 1 H lies under the surface, and no way there was calculated. So that state's energy isn't that of binding on top. With 3 H, a form with a ligand on a neighbouring atom may lie lower. With 3 H, 1 H lies under the surface, and no way there was calculated. So that state's energy isn't that of binding on top.", "r²SCAN+rVV10": 2.38, "HSE06-D3(BJ)": 2.1, "rev-vdW-DF2": 2.17, "RPBE": 1.86, "ωB97M-V": 2.3}, {"member": "α-AlF₃(01-12) at its sixfold site", "note": "[Al with 2 H] + H₂ → [Al with 3 H] + HF. With 2 H, a form with a ligand on a neighbouring atom may lie lower. With 3 H, a form with a ligand on a neighbouring atom may lie lower.", "r²SCAN+rVV10": 2.32, "HSE06-D3(BJ)": 2.05, "rev-vdW-DF2": 2.11, "RPBE": 1.83, "ωB97M-V": 2.24}, {"member": "α-AlF₃(01-12) with one added AlF₃ unit", "note": "[Al with 2 H] + H₂ → [Al with 3 H] + HF. With 3 H, a form with a ligand on a neighbouring atom may lie lower. By a learned potential, the surface with 2 H on its Al atom and 2 F fewer is metastable by about 0.2 eV.", "r²SCAN+rVV10": 2.37, "HSE06-D3(BJ)": 2.11, "rev-vdW-DF2": 2.2, "RPBE": 1.95, "ωB97M-V": 2.3}, {"member": "α-AlF₃(11-20)", "note": "[Al with 2 H] + H₂ → [Al with 3 H] + HF. With 3 H, 1 H lies under the surface, and no way there was calculated. So that state's energy isn't that of binding on top. By a learned potential, the surface with 3 H on its Al atom and 3 F fewer is metastable by about 0.6 eV.", "r²SCAN+rVV10": 2.34, "HSE06-D3(BJ)": 2.06, "rev-vdW-DF2": 2.14, "RPBE": 1.85, "ωB97M-V": 2.25}, {"member": "β-ZrF₄(-111)", "note": "[Zr with 2 H] + H₂ → [Zr with 3 H] + HF. With 2 H, a form with a ligand on a neighbouring atom may lie lower. With 2 H, 1 H lies under the surface, and no way there was calculated. So that state's energy isn't that of binding on top. With 2 H, the Zr atom has moved 3.1 Å from its site. With 3 H, a form with a ligand on a neighbouring atom may lie lower. With 3 H, 2 H lie under the surface, and no way there was calculated. So that state's energy isn't that of binding on top. With 3 H, the Zr atom has moved 3.1 Å from its site.", "r²SCAN+rVV10": 1.84, "HSE06-D3(BJ)": 1.51, "RPBE": 1.38, "ωB97M-V": 1.77}, {"member": "β-ZrF₄(100)", "note": "[Zr with 2 H] + H₂ → [Zr with 3 H] + HF. With 2 H, a form with a ligand on a neighbouring atom may lie lower. With 2 H, 1 H lies under the surface, and no way there was calculated. So that state's energy isn't that of binding on top. With 3 H, a form with a ligand on a neighbouring atom may lie lower. With 3 H, 1 H lies under the surface, and no way there was calculated. So that state's energy isn't that of binding on top.", "r²SCAN+rVV10": 2.12, "HSE06-D3(BJ)": 1.89, "rev-vdW-DF2": 1.98, "RPBE": 1.71, "ωB97M-V": 2.14}, {"member": "β-ZrF₄(100) with one added ZrF₄ unit", "note": "[Zr with 2 H] + H₂ → [Zr with 3 H] + HF. It starts from a rebuilt surface, 0.06 eV below the prepared one in r²SCAN+rVV10, in which the Zr atom has 6 F as neighbours. HSE06-D3(BJ), rev-vdW-DF2 and above all RPBE put the prepared surface below the rebuilt one, which shifts their values wherever only one side is rebuilt. With 2 H, a form with a ligand on a neighbouring atom may lie lower. With 2 H, the Zr atom has moved 2.8 Å from its place in the rebuilt surface. With 3 H, a form with a ligand on a neighbouring atom may lie lower. With 3 H, 1 H lies under the surface, and no way there was calculated. So that state's energy isn't that of binding on top. With 3 H, the Zr atom has moved 2.8 Å from its place in the rebuilt surface.", "r²SCAN+rVV10": 1.83, "HSE06-D3(BJ)": 1.47, "rev-vdW-DF2": 1.62, "RPBE": 1.24, "ωB97M-V": 1.73}]}, {"quantity": "the energy for the atom to leave with its ligands, in eV", "methods_and_checks": ["A model of a step in thermal atomic layer etching. Materials and reagents are varied systematically, so this pair needn't be a known or workable etch. Each value is the energy of its equation's right side less the left, so a large positive one is a very unfavourable step. What isn't in square brackets is a gas. Each gas is the one written molecule, though some would condense or form dimers, as those of Al and Ga do strongly. Plane-wave PAW DFT, with no zero-point terms. Learned potentials proposed the structures, r²SCAN+rVV10 converged them, and any other method is a single point on those. RPBE has no dispersion term, so can put a state that dispersion binds, as it does a large adsorbed molecule, far too high. This sort missed our check against the temperatures at which chlorosilanes and TiCl₄ begin to etch fluoride powders, which tests only an order. Over 17 cases, the energy of an atom's whole removal from one flat face in r²SCAN+rVV10 put 28 of 38 like pairs (74%) in the measured order, where the mark was 75% and chance gives 50%. Those cases rest on seven slabs, and no other ligand or sort of surface was tested. With two or more ligands on the atom, one search alone can miss a far lower form. "], "members": [{"member": "GaF₃(01-12) at its fivefold site", "note": "[Ga with 3 H] → [vacancy] + GaH₃. By a learned potential, the surface with 3 H on its Ga atom and 3 F fewer is metastable by about 3.1 eV. In r²SCAN+rVV10 the vacancy can heal by 1.1 eV.", "r²SCAN+rVV10": 2.53, "HSE06-D3(BJ)": 2.31, "rev-vdW-DF2": 2.15, "RPBE": 1.17, "ωB97M-V": 2.27}, {"member": "HfF₄(-111)", "note": "[Hf with 3 H] → [vacancy] + HfH₃F. With 3 H, a form with a ligand on a neighbouring atom may lie lower. With 3 H, 1 H lies under the surface, and no way there was calculated. So that state's energy isn't that of binding on top. This slab ends otherwise than ZrF₄'s of the same face, with two terminal F on the site for one, so their difference isn't the element's.", "r²SCAN+rVV10": 3.6, "HSE06-D3(BJ)": 3.57, "rev-vdW-DF2": 3.22, "RPBE": 2.26, "ωB97M-V": 3.36}, {"member": "HfF₄(100)", "note": "[Hf with 3 H] → [vacancy] + HfH₃F. With 3 H, a form with a ligand on a neighbouring atom may lie lower. With 3 H, 2 H lie under the surface, and no way there was calculated. So that state's energy isn't that of binding on top.", "r²SCAN+rVV10": 3.83, "HSE06-D3(BJ)": 3.62, "rev-vdW-DF2": 3.2, "ωB97M-V": 3.75}, {"member": "HfF₄(100) with one added HfF₄ unit", "note": "[Hf with 3 H] → [vacancy] + HfH₃F. It starts from a rebuilt surface, 0.09 eV below the prepared one in r²SCAN+rVV10, in which the Hf atom has 6 F as neighbours. HSE06-D3(BJ), rev-vdW-DF2 and above all RPBE put the prepared surface below the rebuilt one, which shifts their values wherever only one side is rebuilt. With 3 H, a form with a ligand on a neighbouring atom may lie lower. With 3 H, 1 H lies under the surface, and no way there was calculated. So that state's energy isn't that of binding on top. With 3 H, the Hf atom has moved 2.8 Å from its place in the rebuilt surface.", "r²SCAN+rVV10": 3.26, "HSE06-D3(BJ)": 3.08, "RPBE": 1.53, "ωB97M-V": 3.07}, {"member": "InF₃(01-12)", "note": "[In with 3 H] → [vacancy] + InH₃. With 3 H, a ligand is mainly bonded to a neighbouring In atom. By a learned potential, the surface with 3 H on its In atom and 3 F fewer is metastable by about 1.8 eV.", "r²SCAN+rVV10": 2.68, "HSE06-D3(BJ)": 2.55, "rev-vdW-DF2": 2.35, "RPBE": 1.42, "ωB97M-V": 2.45}, {"member": "LaF₃(0001)", "note": "[La with 3 H] → [vacancy] + LaH₃. With 3 H, a form with a ligand on a neighbouring atom may lie lower. With 3 H, 1 H lies under the surface, and no way there was calculated. So that state's energy isn't that of binding on top.", "r²SCAN+rVV10": 6.78, "HSE06-D3(BJ)": 6.66, "rev-vdW-DF2": 6.17, "RPBE": 4.41, "ωB97M-V": 6.88}, {"member": "SnF₄(001)", "note": "[Sn with 3 H] → [vacancy] + SnH₃F. With 3 H, 1 H lies under the surface, and no way there was calculated. So that state's energy isn't that of binding on top. By a learned potential, the surface with 3 H on its Sn atom and 3 F fewer is metastable by about 1.2 eV.", "r²SCAN+rVV10": 3.64, "HSE06-D3(BJ)": 3.42, "rev-vdW-DF2": 2.84, "RPBE": 1.39, "ωB97M-V": 3.44}, {"member": "YF₃(010)", "note": "[Y with 3 H] → [vacancy] + YH₃. With 3 H, a form with a ligand on a neighbouring atom may lie lower. With 3 H, 2 H lie under the surface, and no way there was calculated. So that state's energy isn't that of binding on top.", "r²SCAN+rVV10": 6.61, "HSE06-D3(BJ)": 6.38, "rev-vdW-DF2": 6.04, "RPBE": 4.47, "ωB97M-V": 6.64}, {"member": "amorphous AlF₃", "note": "[Al with 3 H] → [vacancy] + AlH₃. Its own record lists a doubt.", "r²SCAN+rVV10": 3.28, "HSE06-D3(BJ)": 3.03, "rev-vdW-DF2": 2.9, "RPBE": 2.02, "ωB97M-V": 3.1}, {"member": "amorphous AlOF", "note": "No reliable value was found."}, {"member": "amorphous Al₂O₃ with 7.2 F per nm²", "note": "[Al with 3 H] → [vacancy] + AlH₃. With 3 H, the Al atom has moved 2.8 Å from its site. By a learned potential, the surface with 3 H on its Al atom and 3 F fewer is metastable by about 0.4 eV. The whole face can rebuild to a lower form. Its own record lists a doubt.", "r²SCAN+rVV10": 2.48, "HSE06-D3(BJ)": 2.47, "rev-vdW-DF2": 2.18, "RPBE": 1.45, "ωB97M-V": 2.4}, {"member": "amorphous HfF₄", "note": "[Hf with 3 H] → [vacancy] + HfH₃F. With 3 H, a form with a ligand on a neighbouring atom may lie lower. With 3 H, 2 H lie under the surface, and no way there was calculated. So that state's energy isn't that of binding on top. With 3 H, 1 of the surface's own F has gone to a new site, and that state's energy includes this, on which the methods can differ much. Its own record lists a doubt.", "r²SCAN+rVV10": 3.63, "HSE06-D3(BJ)": 3.75, "rev-vdW-DF2": 3.28, "RPBE": 2.36, "ωB97M-V": 3.56}, {"member": "amorphous HfOF₂", "note": "[Hf with 3 H] → [vacancy] + HfH₃F. It starts from a rebuilt surface, 0.24 eV below the prepared one in r²SCAN+rVV10, in which the Hf atom has moved 2.1 Å and has 6 F and 1 O as neighbours. With 3 H, a form with a ligand on a neighbouring atom may lie lower. Its own record lists a doubt.", "r²SCAN+rVV10": 4.23, "HSE06-D3(BJ)": 3.98, "rev-vdW-DF2": 3.61, "RPBE": 2.04, "ωB97M-V": 4.17}, {"member": "amorphous HfO₂ with 6.7 F per nm²", "note": "[Hf with 3 H] → [vacancy] + HfH₃F. It starts from a rebuilt surface, 0.21 eV below the prepared one in r²SCAN+rVV10, in which the Hf atom has 5 F and 1 O as neighbours. An O and an F beside that atom have traded sites. With 3 H, a form with a ligand on a neighbouring atom may lie lower. Around the vacancy, 1 of the surface's own O has changed site. That state's energy includes this, on which the methods can differ much. The whole face can rebuild to a lower form. Its own record lists a doubt.", "r²SCAN+rVV10": 5.04, "HSE06-D3(BJ)": 4.96, "rev-vdW-DF2": 4.35, "RPBE": 2.94, "ωB97M-V": 5.04}, {"member": "amorphous ZrF₄", "note": "[Zr with 3 H] → [vacancy] + ZrH₃F. With 3 H, a form with a ligand on a neighbouring atom may lie lower. With 3 H, 1 H lies under the surface, and no way there was calculated. So that state's energy isn't that of binding on top. Its own record lists a doubt.", "r²SCAN+rVV10": 3.93, "HSE06-D3(BJ)": 3.93, "rev-vdW-DF2": 3.54, "ωB97M-V": 3.73}, {"member": "fluorinated anatase TiO₂(101), with 10.3 F per nm²", "note": "[Ti with 3 H] → [vacancy] + TiH₃F. With 3 H, 1 H lies under the surface, and no way there was calculated. So that state's energy isn't that of binding on top. With 3 H, 1 of the surface's own O has changed site. That state's energy includes this, on which the methods can differ much. Around the vacancy, 1 of the surface's own O has changed site. That state's energy includes this, on which the methods can differ much. By a learned potential, the surface with 3 H on its Ti atom and 3 F fewer is metastable by about 3.5 eV.", "r²SCAN+rVV10": 3.96, "HSE06-D3(BJ)": 4.05, "rev-vdW-DF2": 3.54, "RPBE": 2.05, "ωB97M-V": 3.38}, {"member": "fluorinated bixbyite In₂O₃(111), with 3.4 F per nm²", "note": "[In with 3 H] → [vacancy] + InH₃. By a learned potential, the surface with 3 H on its In atom and 3 F fewer is metastable by about 2.7 eV.", "r²SCAN+rVV10": 2.99, "HSE06-D3(BJ)": 2.84, "rev-vdW-DF2": 2.42, "RPBE": 1.24, "ωB97M-V": 2.85}, {"member": "fluorinated bixbyite Y₂O₃(111), with 3.1 F per nm²", "note": "[Y with 3 H] → [vacancy] + YH₃. With 3 H, a form with a ligand on a neighbouring atom may lie lower.", "r²SCAN+rVV10": 8.6, "HSE06-D3(BJ)": 8.55, "rev-vdW-DF2": 7.95, "RPBE": 6.41, "ωB97M-V": 8.81}, {"member": "fluorinated monoclinic HfO₂(-111), with 18.3 F per nm²", "note": "[Hf with 3 H] → [vacancy] + HfH₃F. It starts from a rebuilt surface, 1.19 eV below the prepared one in r²SCAN+rVV10, in which the Hf atom has already come out onto the surface, 6.3 Å from its site, and has 6 F as neighbours. An O and an F have also traded sites 8 Å from that atom, which gives 0.2 eV of that gain. With 3 H, a form with a ligand on a neighbouring atom may lie lower. With 3 H, 1 H lies under the surface, and no way there was calculated. So that state's energy isn't that of binding on top. With 3 H, 2 of the surface's own O have changed site. That state's energy includes this, on which the methods can differ much. With 3 H, the Hf atom has sunk back towards the slab, which undoes part of the rebuilding. The whole face can rebuild to a lower form. Its own record lists a doubt.", "r²SCAN+rVV10": 3.51, "HSE06-D3(BJ)": 3.34, "rev-vdW-DF2": 2.81, "RPBE": 0.6, "ωB97M-V": 3.24}, {"member": "fluorinated monoclinic ZrO₂(-111), with 18.0 F per nm²", "note": "[Zr with 3 H] → [vacancy] + ZrH₃F. It starts from a rebuilt surface, 0.85 eV below the prepared one in r²SCAN+rVV10, in which the Zr atom has already come out onto the surface, 6.4 Å from its site, and has 6 F as neighbours. An O and an F have also traded sites 8 Å from that atom, which gives 0.2 eV of that gain. With 3 H, a form with a ligand on a neighbouring atom may lie lower. With 3 H, 1 H lies under the surface, and no way there was calculated. So that state's energy isn't that of binding on top. With 3 H, 2 of the surface's own O have changed site. That state's energy includes this, on which the methods can differ much. With 3 H, the Zr atom has sunk back towards the slab, which undoes part of the rebuilding. The whole face can rebuild to a lower form. Its own record lists a doubt.", "r²SCAN+rVV10": 3.81, "HSE06-D3(BJ)": 3.83, "rev-vdW-DF2": 3.24, "RPBE": 1.02, "ωB97M-V": 3.61}, {"member": "fluorinated rutile SnO₂(110), with 9.3 F per nm²", "note": "[Sn with 3 H] → [vacancy] + SnH₃F. With 3 H, 2 of the surface's own O have changed site. That state's energy includes this, on which the methods can differ much. With 3 H, the Sn atom has moved 5.9 Å from its site, and is already partly removed. By a learned potential, the surface with 3 H on its Sn atom and 3 F fewer is metastable by about 4.8 eV. Its own record lists a doubt.", "r²SCAN+rVV10": 2.11, "HSE06-D3(BJ)": 2.17, "rev-vdW-DF2": 1.73, "RPBE": 0.94, "ωB97M-V": 2.19}, {"member": "fluorinated α-Al₂O₃(0001), with 10.2 F per nm²", "note": "One of its states wasn't found as a sound minimum, though it may have one."}, {"member": "fluorinated α-Al₂O₃(0001), with 15.3 F per nm²", "note": "[Al with 3 H] → [vacancy] + AlH₃. Its own record lists a doubt.", "r²SCAN+rVV10": 3.58, "HSE06-D3(BJ)": 3.64, "rev-vdW-DF2": 3.11, "RPBE": 2.15, "ωB97M-V": 3.38}, {"member": "fluorinated β-Ga₂O₃(010), with 11.6 F per nm²", "note": "One of its states wasn't found as a sound minimum, though it may have one."}, {"member": "α-AlF₃(01-12) at its fivefold site", "note": "[Al with 3 H] → [vacancy] + AlH₃. With 3 H, a form with a ligand on a neighbouring atom may lie lower. With 3 H, 1 H lies under the surface, and no way there was calculated. So that state's energy isn't that of binding on top. In r²SCAN+rVV10 the vacancy can heal by 0.7 eV.", "r²SCAN+rVV10": 3.92, "rev-vdW-DF2": 3.41, "RPBE": 2.46, "ωB97M-V": 3.68}, {"member": "α-AlF₃(01-12) at its sixfold site", "note": "[Al with 3 H] → [vacancy] + AlH₃. With 3 H, a form with a ligand on a neighbouring atom may lie lower. In r²SCAN+rVV10 the vacancy can heal by 0.8 eV.", "r²SCAN+rVV10": 4.45, "HSE06-D3(BJ)": 4.23, "rev-vdW-DF2": 3.87, "RPBE": 2.79, "ωB97M-V": 4.23}, {"member": "α-AlF₃(01-12) with one added AlF₃ unit", "note": "[Al with 3 H] → [vacancy] + AlH₃. With 3 H, a form with a ligand on a neighbouring atom may lie lower.", "r²SCAN+rVV10": 2.4, "HSE06-D3(BJ)": 2.27, "rev-vdW-DF2": 2.03, "RPBE": 1.31, "ωB97M-V": 2.2}, {"member": "α-AlF₃(11-20)", "note": "[Al with 3 H] → [vacancy] + AlH₃. With 3 H, 1 H lies under the surface, and no way there was calculated. So that state's energy isn't that of binding on top. By a learned potential, the surface with 3 H on its Al atom and 3 F fewer is metastable by about 0.6 eV. In r²SCAN+rVV10 the vacancy can heal by 0.9 eV.", "r²SCAN+rVV10": 3.12, "HSE06-D3(BJ)": 2.99, "rev-vdW-DF2": 2.7, "RPBE": 1.81, "ωB97M-V": 2.91}, {"member": "β-ZrF₄(-111)", "note": "[Zr with 3 H] → [vacancy] + ZrH₃F. With 3 H, a form with a ligand on a neighbouring atom may lie lower. With 3 H, 2 H lie under the surface, and no way there was calculated. So that state's energy isn't that of binding on top. With 3 H, the Zr atom has moved 3.1 Å from its site.", "r²SCAN+rVV10": 3.81, "HSE06-D3(BJ)": 3.8, "rev-vdW-DF2": 3.42, "RPBE": 2.32, "ωB97M-V": 3.51}, {"member": "β-ZrF₄(100)", "note": "[Zr with 3 H] → [vacancy] + ZrH₃F. With 3 H, a form with a ligand on a neighbouring atom may lie lower. With 3 H, 1 H lies under the surface, and no way there was calculated. So that state's energy isn't that of binding on top.", "r²SCAN+rVV10": 3.88, "HSE06-D3(BJ)": 3.7, "rev-vdW-DF2": 3.27, "RPBE": 1.73, "ωB97M-V": 3.71}, {"member": "β-ZrF₄(100) with one added ZrF₄ unit", "note": "[Zr with 3 H] → [vacancy] + ZrH₃F. It starts from a rebuilt surface, 0.06 eV below the prepared one in r²SCAN+rVV10, in which the Zr atom has 6 F as neighbours. HSE06-D3(BJ), rev-vdW-DF2 and above all RPBE put the prepared surface below the rebuilt one, which shifts their values wherever only one side is rebuilt. With 3 H, a form with a ligand on a neighbouring atom may lie lower. With 3 H, 1 H lies under the surface, and no way there was calculated. So that state's energy isn't that of binding on top. With 3 H, the Zr atom has moved 2.8 Å from its place in the rebuilt surface.", "r²SCAN+rVV10": 3.31, "HSE06-D3(BJ)": 3.19, "RPBE": 1.64, "ωB97M-V": 3.11}]}, {"quantity": "the energy of the whole removal from this site, in eV", "methods_and_checks": ["A model of a step in thermal atomic layer etching. Materials and reagents are varied systematically, so this pair needn't be a known or workable etch. Each value is the energy of its equation's right side less the left, so a large positive one is a very unfavourable step. What isn't in square brackets is a gas. Each gas is the one written molecule, though some would condense or form dimers, as those of Al and Ga do strongly. Plane-wave PAW DFT, with no zero-point terms. Learned potentials proposed the structures, r²SCAN+rVV10 converged them, and any other method is a single point on those. RPBE has no dispersion term, so can put a state that dispersion binds, as it does a large adsorbed molecule, far too high. This sort missed our check against the temperatures at which chlorosilanes and TiCl₄ begin to etch fluoride powders, which tests only an order. Over 17 cases, the energy of an atom's whole removal from one flat face in r²SCAN+rVV10 put 28 of 38 like pairs (74%) in the measured order, where the mark was 75% and chance gives 50%. Those cases rest on seven slabs, and no other ligand or sort of surface was tested. With two or more ligands on the atom, one search alone can miss a far lower form. "], "members": [{"member": "GaF₃(01-12) at its fivefold site", "note": "[surface] + 3 H₂ → [vacancy] + GaH₃ + 3 HF. In r²SCAN+rVV10 the vacancy can heal by 1.1 eV.", "r²SCAN+rVV10": 6.71, "HSE06-D3(BJ)": 5.75, "rev-vdW-DF2": 5.58, "RPBE": 3.93, "ωB97M-V": 6.2}, {"member": "HfF₄(-111)", "note": "[surface] + 3 H₂ → [vacancy] + HfH₃F + 3 HF. This slab ends otherwise than ZrF₄'s of the same face, with two terminal F on the site for one, so their difference isn't the element's.", "r²SCAN+rVV10": 9.95, "HSE06-D3(BJ)": 9.18, "rev-vdW-DF2": 9.17, "RPBE": 7.64, "ωB97M-V": 9.49}, {"member": "HfF₄(100)", "note": "[surface] + 3 H₂ → [vacancy] + HfH₃F + 3 HF.", "r²SCAN+rVV10": 10.64, "HSE06-D3(BJ)": 9.62, "rev-vdW-DF2": 9.52, "RPBE": 7.29, "ωB97M-V": 10.22}, {"member": "HfF₄(100) with one added HfF₄ unit", "note": "[surface] + 3 H₂ → [vacancy] + HfH₃F + 3 HF. It starts from a rebuilt surface, 0.09 eV below the prepared one in r²SCAN+rVV10, in which the Hf atom has 6 F as neighbours. HSE06-D3(BJ), rev-vdW-DF2 and above all RPBE put the prepared surface below the rebuilt one, which shifts their values wherever only one side is rebuilt.", "r²SCAN+rVV10": 9.21, "HSE06-D3(BJ)": 8.0, "rev-vdW-DF2": 8.09, "ωB97M-V": 8.8}, {"member": "InF₃(01-12)", "note": "[surface] + 3 H₂ → [vacancy] + InH₃ + 3 HF.", "r²SCAN+rVV10": 6.18, "HSE06-D3(BJ)": 5.2, "RPBE": 3.64, "ωB97M-V": 5.65}, {"member": "LaF₃(0001)", "note": "[surface] + 3 H₂ → [vacancy] + LaH₃ + 3 HF.", "r²SCAN+rVV10": 13.98, "HSE06-D3(BJ)": 13.0, "rev-vdW-DF2": 12.98, "RPBE": 10.41, "ωB97M-V": 13.86}, {"member": "SnF₄(001)", "note": "[surface] + 3 H₂ → [vacancy] + SnH₃F + 3 HF.", "r²SCAN+rVV10": 5.66, "HSE06-D3(BJ)": 4.56, "rev-vdW-DF2": 4.23, "RPBE": 2.28, "ωB97M-V": 5.02}, {"member": "YF₃(010)", "note": "[surface] + 3 H₂ → [vacancy] + YH₃ + 3 HF.", "r²SCAN+rVV10": 14.03, "HSE06-D3(BJ)": 12.93, "rev-vdW-DF2": 13.0, "RPBE": 10.62, "ωB97M-V": 13.77}, {"member": "amorphous AlF₃", "note": "[surface] + 3 H₂ → [vacancy] + AlH₃ + 3 HF. Its own record lists a doubt.", "r²SCAN+rVV10": 9.74, "HSE06-D3(BJ)": 8.75, "rev-vdW-DF2": 8.79, "RPBE": 7.23, "ωB97M-V": 9.25}, {"member": "amorphous AlOF", "note": "[surface] + 3 H₂ → [vacancy] + AlH₃ + 3 HF. It starts from a rebuilt surface, 0.21 eV below the prepared one in r²SCAN+rVV10, in which the Al atom has 4 F and 2 O as neighbours. An O and an F have also traded sites about 5 Å from that atom, which gives 0.05 eV of that gain. Around the vacancy, 1 of the surface's own O has changed site. That state's energy includes this, on which the methods can differ much. In r²SCAN+rVV10 the vacancy can heal by 0.8 eV. Its own record lists a doubt.", "r²SCAN+rVV10": 10.91, "HSE06-D3(BJ)": 10.05, "rev-vdW-DF2": 9.7, "RPBE": 7.59, "ωB97M-V": 10.46}, {"member": "amorphous Al₂O₃ with 7.2 F per nm²", "note": "[surface] + 3 H₂ → [vacancy] + AlH₃ + 3 HF. The whole face can rebuild to a lower form. Its own record lists a doubt.", "r²SCAN+rVV10": 8.67, "HSE06-D3(BJ)": 8.03, "rev-vdW-DF2": 7.87, "RPBE": 6.55, "ωB97M-V": 8.21}, {"member": "amorphous HfF₄", "note": "[surface] + 3 H₂ → [vacancy] + HfH₃F + 3 HF. Its own record lists a doubt.", "r²SCAN+rVV10": 9.99, "HSE06-D3(BJ)": 9.11, "rev-vdW-DF2": 9.05, "RPBE": 7.19, "ωB97M-V": 9.59}, {"member": "amorphous HfOF₂", "note": "[surface] + 3 H₂ → [vacancy] + HfH₃F + 3 HF. It starts from a rebuilt surface, 0.24 eV below the prepared one in r²SCAN+rVV10, in which the Hf atom has moved 2.1 Å and has 6 F and 1 O as neighbours. Its own record lists a doubt.", "r²SCAN+rVV10": 10.18, "HSE06-D3(BJ)": 9.03, "rev-vdW-DF2": 9.07, "RPBE": 6.7, "ωB97M-V": 9.82}, {"member": "amorphous HfO₂ with 6.7 F per nm²", "note": "[surface] + 3 H₂ → [vacancy] + HfH₃F + 3 HF. It starts from a rebuilt surface, 0.21 eV below the prepared one in r²SCAN+rVV10, in which the Hf atom has 5 F and 1 O as neighbours. An O and an F beside that atom have traded sites. Around the vacancy, 1 of the surface's own O has changed site. That state's energy includes this, on which the methods can differ much. The whole face can rebuild to a lower form. Its own record lists a doubt.", "r²SCAN+rVV10": 11.52, "HSE06-D3(BJ)": 10.66, "rev-vdW-DF2": 10.46, "RPBE": 8.45, "ωB97M-V": 11.2}, {"member": "amorphous ZrF₄", "note": "[surface] + 3 H₂ → [vacancy] + ZrH₃F + 3 HF. Its own record lists a doubt.", "r²SCAN+rVV10": 10.08, "HSE06-D3(BJ)": 9.28, "rev-vdW-DF2": 9.39, "RPBE": 8.02, "ωB97M-V": 9.69}, {"member": "fluorinated anatase TiO₂(101), with 10.3 F per nm²", "note": "[surface] + 3 H₂ → [vacancy] + TiH₃F + 3 HF. Around the vacancy, 1 of the surface's own O has changed site. That state's energy includes this, on which the methods can differ much.", "r²SCAN+rVV10": 10.28, "HSE06-D3(BJ)": 9.62, "rev-vdW-DF2": 9.42, "RPBE": 7.44, "ωB97M-V": 9.59}, {"member": "fluorinated bixbyite In₂O₃(111), with 3.4 F per nm²", "note": "[surface] + 3 H₂ → [vacancy] + InH₃ + 3 HF.", "r²SCAN+rVV10": 7.97, "HSE06-D3(BJ)": 6.96, "rev-vdW-DF2": 6.8, "RPBE": 5.03, "ωB97M-V": 7.65}, {"member": "fluorinated bixbyite Y₂O₃(111), with 3.1 F per nm²", "note": "[surface] + 3 H₂ → [vacancy] + YH₃ + 3 HF.", "r²SCAN+rVV10": 16.03, "HSE06-D3(BJ)": 15.27, "rev-vdW-DF2": 15.07, "RPBE": 12.95, "ωB97M-V": 15.96}, {"member": "fluorinated monoclinic HfO₂(-111), with 18.3 F per nm²", "note": "[surface] + 3 H₂ → [vacancy] + HfH₃F + 3 HF. It starts from a rebuilt surface, 1.19 eV below the prepared one in r²SCAN+rVV10, in which the Hf atom has already come out onto the surface, 6.3 Å from its site, and has 6 F as neighbours. An O and an F have also traded sites 8 Å from that atom, which gives 0.2 eV of that gain. The whole face can rebuild to a lower form. Its own record lists a doubt.", "r²SCAN+rVV10": 9.77, "HSE06-D3(BJ)": 8.98, "rev-vdW-DF2": 9.01, "RPBE": 7.51, "ωB97M-V": 9.4}, {"member": "fluorinated monoclinic ZrO₂(-111), with 18.0 F per nm²", "note": "[surface] + 3 H₂ → [vacancy] + ZrH₃F + 3 HF. It starts from a rebuilt surface, 0.85 eV below the prepared one in r²SCAN+rVV10, in which the Zr atom has already come out onto the surface, 6.4 Å from its site, and has 6 F as neighbours. An O and an F have also traded sites 8 Å from that atom, which gives 0.2 eV of that gain. The whole face can rebuild to a lower form. Its own record lists a doubt.", "r²SCAN+rVV10": 9.76, "HSE06-D3(BJ)": 9.01, "rev-vdW-DF2": 9.1, "RPBE": 7.57, "ωB97M-V": 9.42}, {"member": "fluorinated rutile SnO₂(110), with 9.3 F per nm²", "note": "[surface] + 3 H₂ → [vacancy] + SnH₃F + 3 HF. Its own record lists a doubt.", "r²SCAN+rVV10": 7.05, "HSE06-D3(BJ)": 6.26, "rev-vdW-DF2": 5.64, "RPBE": 3.48, "ωB97M-V": 6.71}, {"member": "fluorinated α-Al₂O₃(0001), with 10.2 F per nm²", "note": "[surface] + 3 H₂ → [vacancy] + AlH₃ + 3 HF. It starts from a rebuilt surface, 0.97 eV below the prepared one in r²SCAN+rVV10, in which the Al atom has moved 5.5 Å and has 3 F and 3 O as neighbours. Its own record lists a doubt.", "r²SCAN+rVV10": 9.8, "HSE06-D3(BJ)": 9.1, "rev-vdW-DF2": 9.0, "RPBE": 7.66, "ωB97M-V": 9.35}, {"member": "fluorinated α-Al₂O₃(0001), with 15.3 F per nm²", "note": "[surface] + 3 H₂ → [vacancy] + AlH₃ + 3 HF. Its own record lists a doubt.", "r²SCAN+rVV10": 10.2, "HSE06-D3(BJ)": 9.42, "rev-vdW-DF2": 9.11, "RPBE": 7.25, "ωB97M-V": 9.72}, {"member": "fluorinated β-Ga₂O₃(010), with 11.6 F per nm²", "note": "[surface] + 3 H₂ → [vacancy] + GaH₃ + 3 HF. In r²SCAN+rVV10 the vacancy can heal by 1.2 eV. The whole face can rebuild to a lower form.", "r²SCAN+rVV10": 6.92, "HSE06-D3(BJ)": 5.87, "rev-vdW-DF2": 5.83, "RPBE": 3.86, "ωB97M-V": 6.55}, {"member": "α-AlF₃(01-12) at its fivefold site", "note": "[surface] + 3 H₂ → [vacancy] + AlH₃ + 3 HF. In r²SCAN+rVV10 the vacancy can heal by 0.7 eV.", "r²SCAN+rVV10": 11.04, "HSE06-D3(BJ)": 10.05, "rev-vdW-DF2": 9.87, "RPBE": 8.04, "ωB97M-V": 10.51}, {"member": "α-AlF₃(01-12) at its sixfold site", "note": "[surface] + 3 H₂ → [vacancy] + AlH₃ + 3 HF. In r²SCAN+rVV10 the vacancy can heal by 0.8 eV.", "r²SCAN+rVV10": 11.1, "HSE06-D3(BJ)": 10.12, "rev-vdW-DF2": 9.92, "RPBE": 8.12, "ωB97M-V": 10.57}, {"member": "α-AlF₃(01-12) with one added AlF₃ unit", "note": "[surface] + 3 H₂ → [vacancy] + AlH₃ + 3 HF.", "r²SCAN+rVV10": 8.86, "HSE06-D3(BJ)": 8.01, "rev-vdW-DF2": 7.96, "RPBE": 6.61, "ωB97M-V": 8.37}, {"member": "α-AlF₃(11-20)", "note": "[surface] + 3 H₂ → [vacancy] + AlH₃ + 3 HF. In r²SCAN+rVV10 the vacancy can heal by 0.9 eV.", "r²SCAN+rVV10": 9.62, "HSE06-D3(BJ)": 8.72, "rev-vdW-DF2": 8.63, "RPBE": 7.03, "ωB97M-V": 9.11}, {"member": "β-ZrF₄(-111)", "note": "[surface] + 3 H₂ → [vacancy] + ZrH₃F + 3 HF.", "r²SCAN+rVV10": 9.85, "HSE06-D3(BJ)": 8.97, "rev-vdW-DF2": 9.02, "RPBE": 7.21, "ωB97M-V": 9.46}, {"member": "β-ZrF₄(100)", "note": "[surface] + 3 H₂ → [vacancy] + ZrH₃F + 3 HF.", "r²SCAN+rVV10": 10.55, "HSE06-D3(BJ)": 9.65, "rev-vdW-DF2": 9.56, "RPBE": 7.33, "ωB97M-V": 10.21}, {"member": "β-ZrF₄(100) with one added ZrF₄ unit", "note": "[surface] + 3 H₂ → [vacancy] + ZrH₃F + 3 HF. It starts from a rebuilt surface, 0.06 eV below the prepared one in r²SCAN+rVV10, in which the Zr atom has 6 F as neighbours. HSE06-D3(BJ), rev-vdW-DF2 and above all RPBE put the prepared surface below the rebuilt one, which shifts their values wherever only one side is rebuilt.", "r²SCAN+rVV10": 9.2, "HSE06-D3(BJ)": 8.09, "rev-vdW-DF2": 8.21, "ωB97M-V": 8.84}]}, {"quantity": "the energy of the whole removal from the bulk crystal, in eV", "methods_and_checks": ["A model of a step in thermal atomic layer etching. Materials and reagents are varied systematically, so this pair needn't be a known or workable etch. Each value is the energy of its equation's right side less the left, so a large positive one is a very unfavourable step. What isn't in square brackets is a gas. Each gas is the one written molecule, though some would condense or form dimers, as those of Al and Ga do strongly. Plane-wave PAW DFT, with no zero-point terms. Learned potentials proposed the structures, r²SCAN+rVV10 converged them, and any other method is a single point on those. RPBE has no dispersion term, so can put a state that dispersion binds, as it does a large adsorbed molecule, far too high. This sort missed our check against the temperatures at which chlorosilanes and TiCl₄ begin to etch fluoride powders, which tests only an order. Over 17 cases, the energy of an atom's whole removal from one flat face in r²SCAN+rVV10 put 28 of 38 like pairs (74%) in the measured order, where the mark was 75% and chance gives 50%. Those cases rest on seven slabs, and no other ligand or sort of surface was tested. With two or more ligands on the atom, one search alone can miss a far lower form. "], "members": [{"member": "GaF₃(01-12) at its fivefold site", "note": "[Ga's share of the crystal] + 3 H₂ → GaH₃ + 3 HF. It doesn't depend on the face.", "r²SCAN+rVV10": 4.88, "HSE06-D3(BJ)": 4.05, "rev-vdW-DF2": 4.06, "RPBE": 2.79, "ωB97M-V": 4.4}, {"member": "HfF₄(-111)", "note": "[Hf's share of the crystal] + 3 H₂ → HfH₃F + 3 HF. It doesn't depend on the face.", "r²SCAN+rVV10": 9.72, "HSE06-D3(BJ)": 8.77, "rev-vdW-DF2": 8.8, "RPBE": 6.97, "ωB97M-V": 9.31}, {"member": "HfF₄(100)", "note": "[Hf's share of the crystal] + 3 H₂ → HfH₃F + 3 HF. It doesn't depend on the face.", "r²SCAN+rVV10": 9.72, "HSE06-D3(BJ)": 8.77, "rev-vdW-DF2": 8.8, "RPBE": 6.97, "ωB97M-V": 9.31}, {"member": "HfF₄(100) with one added HfF₄ unit", "note": "[Hf's share of the crystal] + 3 H₂ → HfH₃F + 3 HF. It doesn't depend on the face.", "r²SCAN+rVV10": 9.72, "HSE06-D3(BJ)": 8.77, "rev-vdW-DF2": 8.8, "RPBE": 6.97, "ωB97M-V": 9.31}, {"member": "InF₃(01-12)", "note": "[In's share of the crystal] + 3 H₂ → InH₃ + 3 HF. It doesn't depend on the face.", "r²SCAN+rVV10": 4.99, "HSE06-D3(BJ)": 4.12, "rev-vdW-DF2": 4.19, "RPBE": 3.1, "ωB97M-V": 4.48}, {"member": "LaF₃(0001)", "note": "[La's share of the crystal] + 3 H₂ → LaH₃ + 3 HF. It doesn't depend on the face.", "r²SCAN+rVV10": 12.24, "HSE06-D3(BJ)": 11.53, "rev-vdW-DF2": 11.59, "RPBE": 9.74, "ωB97M-V": 12.09}, {"member": "SnF₄(001)", "note": "[Sn's share of the crystal] + 3 H₂ → SnH₃F + 3 HF. It doesn't depend on the face.", "r²SCAN+rVV10": 3.23, "HSE06-D3(BJ)": 2.26, "rev-vdW-DF2": 2.41, "RPBE": 1.1, "ωB97M-V": 2.69}, {"member": "YF₃(010)", "note": "[Y's share of the crystal] + 3 H₂ → YH₃ + 3 HF. It doesn't depend on the face.", "r²SCAN+rVV10": 12.28, "HSE06-D3(BJ)": 11.45, "rev-vdW-DF2": 11.52, "RPBE": 9.73, "ωB97M-V": 11.93}, {"member": "α-AlF₃(01-12) at its fivefold site", "note": "[Al's share of the crystal] + 3 H₂ → AlH₃ + 3 HF. It doesn't depend on the face.", "r²SCAN+rVV10": 8.78, "HSE06-D3(BJ)": 7.95, "rev-vdW-DF2": 7.94, "RPBE": 6.61, "ωB97M-V": 8.31}, {"member": "α-AlF₃(01-12) at its sixfold site", "note": "[Al's share of the crystal] + 3 H₂ → AlH₃ + 3 HF. It doesn't depend on the face.", "r²SCAN+rVV10": 8.78, "HSE06-D3(BJ)": 7.95, "rev-vdW-DF2": 7.94, "RPBE": 6.61, "ωB97M-V": 8.31}, {"member": "α-AlF₃(01-12) with one added AlF₃ unit", "note": "[Al's share of the crystal] + 3 H₂ → AlH₃ + 3 HF. It doesn't depend on the face.", "r²SCAN+rVV10": 8.78, "HSE06-D3(BJ)": 7.95, "rev-vdW-DF2": 7.94, "RPBE": 6.61, "ωB97M-V": 8.31}, {"member": "α-AlF₃(11-20)", "note": "[Al's share of the crystal] + 3 H₂ → AlH₃ + 3 HF. It doesn't depend on the face.", "r²SCAN+rVV10": 8.78, "HSE06-D3(BJ)": 7.95, "rev-vdW-DF2": 7.94, "RPBE": 6.61, "ωB97M-V": 8.31}, {"member": "β-ZrF₄(-111)", "note": "[Zr's share of the crystal] + 3 H₂ → ZrH₃F + 3 HF. It doesn't depend on the face.", "r²SCAN+rVV10": 9.7, "HSE06-D3(BJ)": 8.84, "rev-vdW-DF2": 8.89, "RPBE": 7.06, "ωB97M-V": 9.34}, {"member": "β-ZrF₄(100)", "note": "[Zr's share of the crystal] + 3 H₂ → ZrH₃F + 3 HF. It doesn't depend on the face.", "r²SCAN+rVV10": 9.7, "HSE06-D3(BJ)": 8.84, "rev-vdW-DF2": 8.89, "RPBE": 7.06, "ωB97M-V": 9.34}, {"member": "β-ZrF₄(100) with one added ZrF₄ unit", "note": "[Zr's share of the crystal] + 3 H₂ → ZrH₃F + 3 HF. It doesn't depend on the face.", "r²SCAN+rVV10": 9.7, "HSE06-D3(BJ)": 8.84, "rev-vdW-DF2": 8.89, "RPBE": 7.06, "ωB97M-V": 9.34}], "agreement": {"margin": 0.03, "all methods but RPBE": {"on_each_member's_sign": {"agree": 15, "disagree": 0}, "on_each_pair's_order": {"agree": 83, "disagree": 1, "too_close_to_tell": 21}}, "all methods": {"on_each_member's_sign": {"agree": 15, "disagree": 0}, "on_each_pair's_order": {"agree": 83, "disagree": 1, "too_close_to_tell": 21}}, "HSE06-D3(BJ) against r²SCAN+rVV10": {"on_each_member's_sign": {"agree": 15, "disagree": 0}, "on_each_pair's_order": {"agree": 83, "disagree": 1, "too_close_to_tell": 21}, "mean_difference": -0.864, "mean_absolute_difference_as_percent_of_the_mean_size": 9.9, "mean_absolute_difference_in_changes_between_members_as_percent_of_their_mean_size": 2.7}, "rev-vdW-DF2 against r²SCAN+rVV10": {"on_each_member's_sign": {"agree": 15, "disagree": 0}, "on_each_pair's_order": {"agree": 83, "disagree": 1, "too_close_to_tell": 21}, "mean_difference": -0.827, "mean_absolute_difference_as_percent_of_the_mean_size": 9.5, "mean_absolute_difference_in_changes_between_members_as_percent_of_their_mean_size": 2.7}, "ωB97M-V against r²SCAN+rVV10": {"on_each_member's_sign": {"agree": 15, "disagree": 0}, "on_each_pair's_order": {"agree": 83, "disagree": 1, "too_close_to_tell": 21}, "mean_difference": -0.415, "mean_absolute_difference_as_percent_of_the_mean_size": 4.7, "mean_absolute_difference_in_changes_between_members_as_percent_of_their_mean_size": 3.7}, "RPBE against r²SCAN+rVV10": {"on_each_member's_sign": {"agree": 15, "disagree": 0}, "on_each_pair's_order": {"agree": 83, "disagree": 0, "too_close_to_tell": 22}, "mean_difference": -2.4, "mean_absolute_difference_as_percent_of_the_mean_size": 27.5, "mean_absolute_difference_in_changes_between_members_as_percent_of_their_mean_size": 12.6}}}, {"quantity": "the energy to take up the last ligand from another reagent, in eV", "methods_and_checks": ["A model of a step in thermal atomic layer etching. Materials and reagents are varied systematically, so this pair needn't be a known or workable etch. Each value is the energy of its equation's right side less the left, so a large positive one is a very unfavourable step. What isn't in square brackets is a gas. Each gas is the one written molecule, though some would condense or form dimers, as those of Al and Ga do strongly. Plane-wave PAW DFT, with no zero-point terms. Learned potentials proposed the structures, r²SCAN+rVV10 converged them, and any other method is a single point on those. RPBE has no dispersion term, so can put a state that dispersion binds, as it does a large adsorbed molecule, far too high. This sort missed our check against the temperatures at which chlorosilanes and TiCl₄ begin to etch fluoride powders, which tests only an order. Over 17 cases, the energy of an atom's whole removal from one flat face in r²SCAN+rVV10 put 28 of 38 like pairs (74%) in the measured order, where the mark was 75% and chance gives 50%. Those cases rest on seven slabs, and no other ligand or sort of surface was tested. With two or more ligands on the atom, one search alone can miss a far lower form. "], "members": [{"member": "GaF₃(01-12) at its fivefold site", "note": "[Ga with 2 H] + SiH₄ → [Ga with 3 H] + SiH₃F. By a learned potential, the surface with 3 H on its Ga atom and 3 F fewer is metastable by about 3.1 eV.", "r²SCAN+rVV10": 0.24, "HSE06-D3(BJ)": 0.12, "rev-vdW-DF2": 0.03, "RPBE": -0.14, "ωB97M-V": 0.24}, {"member": "HfF₄(-111)", "note": "[Hf with 2 H] + SiH₄ → [Hf with 3 H] + SiH₃F. With 2 H, a form with a ligand on a neighbouring atom may lie lower. With 2 H, 1 H lies under the surface, and no way there was calculated. So that state's energy isn't that of binding on top. With 3 H, a form with a ligand on a neighbouring atom may lie lower. With 3 H, 1 H lies under the surface, and no way there was calculated. So that state's energy isn't that of binding on top. This slab ends otherwise than ZrF₄'s of the same face, with two terminal F on the site for one, so their difference isn't the element's.", "r²SCAN+rVV10": 0.92, "HSE06-D3(BJ)": 0.79, "rev-vdW-DF2": 0.82, "RPBE": 0.69, "ωB97M-V": 0.88}, {"member": "HfF₄(100)", "note": "[Hf with 2 H] + SiH₄ → [Hf with 3 H] + SiH₃F. With 2 H, a form with a ligand on a neighbouring atom may lie lower. With 2 H, 1 H lies under the surface, and no way there was calculated. So that state's energy isn't that of binding on top. With 3 H, a form with a ligand on a neighbouring atom may lie lower. With 3 H, 2 H lie under the surface, and no way there was calculated. So that state's energy isn't that of binding on top.", "r²SCAN+rVV10": 1.1, "HSE06-D3(BJ)": 0.97, "rev-vdW-DF2": 0.97, "RPBE": 0.82, "ωB97M-V": 1.06}, {"member": "HfF₄(100) with one added HfF₄ unit", "note": "[Hf with 2 H] + SiH₄ → [Hf with 3 H] + SiH₃F. It starts from a rebuilt surface, 0.09 eV below the prepared one in r²SCAN+rVV10, in which the Hf atom has 6 F as neighbours. HSE06-D3(BJ), rev-vdW-DF2 and above all RPBE put the prepared surface below the rebuilt one, which shifts their values wherever only one side is rebuilt. With 2 H, a form with a ligand on a neighbouring atom may lie lower. With 2 H, the Hf atom has moved 2.8 Å from its place in the rebuilt surface. With 3 H, a form with a ligand on a neighbouring atom may lie lower. With 3 H, 1 H lies under the surface, and no way there was calculated. So that state's energy isn't that of binding on top. With 3 H, the Hf atom has moved 2.8 Å from its place in the rebuilt surface.", "r²SCAN+rVV10": 0.64, "HSE06-D3(BJ)": 0.44, "rev-vdW-DF2": 0.47, "RPBE": 0.21, "ωB97M-V": 0.59}, {"member": "InF₃(01-12)", "note": "[In with 2 H] + SiH₄ → [In with 3 H] + SiH₃F. With 2 H, a ligand is mainly bonded to a neighbouring In atom. With 3 H, a ligand is mainly bonded to a neighbouring In atom. By a learned potential, the surface with 3 H on its In atom and 3 F fewer is metastable by about 1.8 eV.", "r²SCAN+rVV10": 0.02, "HSE06-D3(BJ)": -0.1, "rev-vdW-DF2": -0.17, "RPBE": -0.25, "ωB97M-V": 0.0}, {"member": "LaF₃(0001)", "note": "[La with 2 H] + SiH₄ → [La with 3 H] + SiH₃F. With 2 H, a form with a ligand on a neighbouring atom may lie lower. With 3 H, a form with a ligand on a neighbouring atom may lie lower. With 3 H, 1 H lies under the surface, and no way there was calculated. So that state's energy isn't that of binding on top.", "r²SCAN+rVV10": 1.27, "HSE06-D3(BJ)": 1.11, "rev-vdW-DF2": 1.17, "RPBE": 1.02, "ωB97M-V": 1.24}, {"member": "SnF₄(001)", "note": "[Sn with 2 H] + SiH₄ → [Sn with 3 H] + SiH₃F. With 2 H, 1 H lies under the surface, and no way there was calculated. So that state's energy isn't that of binding on top. With 3 H, 1 H lies under the surface, and no way there was calculated. So that state's energy isn't that of binding on top. By a learned potential, the surface with 3 H on its Sn atom and 3 F fewer is metastable by about 1.2 eV.", "r²SCAN+rVV10": 0.09, "HSE06-D3(BJ)": 0.0, "rev-vdW-DF2": -0.15, "RPBE": -0.25, "ωB97M-V": 0.07}, {"member": "YF₃(010)", "note": "[Y with 2 H] + SiH₄ → [Y with 3 H] + SiH₃F. With 2 H, a form with a ligand on a neighbouring atom may lie lower. With 2 H, 2 H lie under the surface, and no way there was calculated. So that state's energy isn't that of binding on top. With 3 H, a form with a ligand on a neighbouring atom may lie lower. With 3 H, 2 H lie under the surface, and no way there was calculated. So that state's energy isn't that of binding on top.", "r²SCAN+rVV10": 1.31, "HSE06-D3(BJ)": 1.22, "rev-vdW-DF2": 1.26, "RPBE": 1.18, "ωB97M-V": 1.26}, {"member": "amorphous AlF₃", "note": "[Al with 2 H] + SiH₄ → [Al with 3 H] + SiH₃F. Its own record lists a doubt.", "r²SCAN+rVV10": 1.2, "HSE06-D3(BJ)": 1.09, "rev-vdW-DF2": 1.04, "RPBE": 0.9, "ωB97M-V": 1.16}, {"member": "amorphous AlOF", "note": "No reliable value was found."}, {"member": "amorphous Al₂O₃ with 7.2 F per nm²", "note": "[Al with 2 H] + SiH₄ → [Al with 3 H] + SiH₃F. With 2 H, the Al atom has moved 2.7 Å from its site. With 3 H, the Al atom has moved 2.8 Å from its site. By a learned potential, the surface with 3 H on its Al atom and 3 F fewer is metastable by about 0.4 eV. The whole face can rebuild to a lower form. Its own record lists a doubt.", "r²SCAN+rVV10": 1.11, "HSE06-D3(BJ)": 1.02, "rev-vdW-DF2": 0.99, "RPBE": 0.89, "ωB97M-V": 1.09}, {"member": "amorphous HfF₄", "note": "[Hf with 2 H] + SiH₄ → [Hf with 3 H] + SiH₃F. With 2 H, a form with a ligand on a neighbouring atom may lie lower. With 2 H, 1 H lies under the surface, and no way there was calculated. So that state's energy isn't that of binding on top. With 3 H, a form with a ligand on a neighbouring atom may lie lower. With 3 H, 2 H lie under the surface, and no way there was calculated. So that state's energy isn't that of binding on top. With 3 H, 1 of the surface's own F has gone to a new site, and that state's energy includes this, on which the methods can differ much. Its own record lists a doubt.", "r²SCAN+rVV10": 0.93, "HSE06-D3(BJ)": 0.67, "rev-vdW-DF2": 0.76, "RPBE": 0.47, "ωB97M-V": 0.83}, {"member": "amorphous HfOF₂", "note": "[Hf with 2 H] + SiH₄ → [Hf with 3 H] + SiH₃F. It starts from a rebuilt surface, 0.24 eV below the prepared one in r²SCAN+rVV10, in which the Hf atom has moved 2.1 Å and has 6 F and 1 O as neighbours. With 2 H, a form with a ligand on a neighbouring atom may lie lower. With 2 H, 1 H lies under the surface, and no way there was calculated. So that state's energy isn't that of binding on top. With 3 H, a form with a ligand on a neighbouring atom may lie lower. Its own record lists a doubt.", "r²SCAN+rVV10": 0.77, "HSE06-D3(BJ)": 0.62, "rev-vdW-DF2": 0.66, "RPBE": 0.52}, {"member": "amorphous HfO₂ with 6.7 F per nm²", "note": "[Hf with 2 H] + SiH₄ → [Hf with 3 H] + SiH₃F. It starts from a rebuilt surface, 0.21 eV below the prepared one in r²SCAN+rVV10, in which the Hf atom has 5 F and 1 O as neighbours. An O and an F beside that atom have traded sites. With 2 H, a form with a ligand on a neighbouring atom may lie lower. With 2 H, 1 H lies under the surface, and no way there was calculated. So that state's energy isn't that of binding on top. With 3 H, a form with a ligand on a neighbouring atom may lie lower. The whole face can rebuild to a lower form. Its own record lists a doubt.", "r²SCAN+rVV10": 0.91, "HSE06-D3(BJ)": 0.81, "rev-vdW-DF2": 0.85, "RPBE": 0.78, "ωB97M-V": 0.88}, {"member": "amorphous ZrF₄", "note": "[Zr with 2 H] + SiH₄ → [Zr with 3 H] + SiH₃F. With 2 H, a form with a ligand on a neighbouring atom may lie lower. With 2 H, 2 H lie under the surface, and no way there was calculated. So that state's energy isn't that of binding on top. With 3 H, a form with a ligand on a neighbouring atom may lie lower. With 3 H, 1 H lies under the surface, and no way there was calculated. So that state's energy isn't that of binding on top. Its own record lists a doubt.", "r²SCAN+rVV10": 0.9, "HSE06-D3(BJ)": 0.76, "rev-vdW-DF2": 0.81, "RPBE": 0.65, "ωB97M-V": 0.88}, {"member": "fluorinated anatase TiO₂(101), with 10.3 F per nm²", "note": "[Ti with 2 H] + SiH₄ → [Ti with 3 H] + SiH₃F. With 3 H, 1 H lies under the surface, and no way there was calculated. So that state's energy isn't that of binding on top. With 3 H, 1 of the surface's own O has changed site. That state's energy includes this, on which the methods can differ much. By a learned potential, the surface with 3 H on its Ti atom and 3 F fewer is metastable by about 3.5 eV.", "r²SCAN+rVV10": 1.54, "HSE06-D3(BJ)": 1.55, "rev-vdW-DF2": 1.38, "RPBE": 1.37, "ωB97M-V": 1.84}, {"member": "fluorinated bixbyite Y₂O₃(111), with 3.1 F per nm²", "note": "[Y with 2 H] + SiH₄ → [Y with 3 H] + SiH₃F. With 2 H, a form with a ligand on a neighbouring atom may lie lower. With 3 H, a form with a ligand on a neighbouring atom may lie lower.", "r²SCAN+rVV10": 1.32, "HSE06-D3(BJ)": 1.24, "rev-vdW-DF2": 1.27, "RPBE": 1.2, "ωB97M-V": 1.28}, {"member": "fluorinated monoclinic HfO₂(-111), with 18.3 F per nm²", "note": "[Hf with 2 H] + SiH₄ → [Hf with 3 H] + SiH₃F. It starts from a rebuilt surface, 1.19 eV below the prepared one in r²SCAN+rVV10, in which the Hf atom has already come out onto the surface, 6.3 Å from its site, and has 6 F as neighbours. An O and an F have also traded sites 8 Å from that atom, which gives 0.2 eV of that gain. With 2 H, a form with a ligand on a neighbouring atom may lie lower. With 2 H, 1 of the surface's own O has changed site. That state's energy includes this, on which the methods can differ much. With 2 H, the Hf atom has sunk back towards the slab, which undoes part of the rebuilding. With 3 H, a form with a ligand on a neighbouring atom may lie lower. With 3 H, 1 H lies under the surface, and no way there was calculated. So that state's energy isn't that of binding on top. With 3 H, 2 of the surface's own O have changed site. That state's energy includes this, on which the methods can differ much. With 3 H, the Hf atom has sunk back towards the slab, which undoes part of the rebuilding. The whole face can rebuild to a lower form. Its own record lists a doubt.", "r²SCAN+rVV10": 1.01, "HSE06-D3(BJ)": 0.82, "rev-vdW-DF2": 0.87, "ωB97M-V": 0.97}, {"member": "fluorinated monoclinic ZrO₂(-111), with 18.0 F per nm²", "note": "[Zr with 2 H] + SiH₄ → [Zr with 3 H] + SiH₃F. It starts from a rebuilt surface, 0.85 eV below the prepared one in r²SCAN+rVV10, in which the Zr atom has already come out onto the surface, 6.4 Å from its site, and has 6 F as neighbours. An O and an F have also traded sites 8 Å from that atom, which gives 0.2 eV of that gain. With 2 H, a form with a ligand on a neighbouring atom may lie lower. With 2 H, 1 of the surface's own O has changed site. That state's energy includes this, on which the methods can differ much. With 2 H, the Zr atom has sunk back towards the slab, which undoes part of the rebuilding. With 3 H, a form with a ligand on a neighbouring atom may lie lower. With 3 H, 1 H lies under the surface, and no way there was calculated. So that state's energy isn't that of binding on top. With 3 H, 2 of the surface's own O have changed site. That state's energy includes this, on which the methods can differ much. With 3 H, the Zr atom has sunk back towards the slab, which undoes part of the rebuilding. The whole face can rebuild to a lower form. Its own record lists a doubt.", "r²SCAN+rVV10": 0.97, "HSE06-D3(BJ)": 0.79, "rev-vdW-DF2": 0.86, "RPBE": 0.7, "ωB97M-V": 0.95}, {"member": "fluorinated rutile SnO₂(110), with 9.3 F per nm²", "note": "[Sn with 2 H] + SiH₄ → [Sn with 3 H] + SiH₃F. With 2 H, 1 of the surface's own O has changed site. That state's energy includes this, on which the methods can differ much. With 3 H, 2 of the surface's own O have changed site. That state's energy includes this, on which the methods can differ much. With 3 H, the Sn atom has moved 5.9 Å from its site, and is already partly removed. By a learned potential, the surface with 3 H on its Sn atom and 3 F fewer is metastable by about 4.8 eV. Its own record lists a doubt.", "HSE06-D3(BJ)": 0.6, "rev-vdW-DF2": 0.23, "RPBE": -0.64, "ωB97M-V": 0.51}, {"member": "fluorinated α-Al₂O₃(0001), with 10.2 F per nm²", "note": "One of its states wasn't found as a sound minimum, though it may have one."}, {"member": "fluorinated α-Al₂O₃(0001), with 15.3 F per nm²", "note": "[Al with 2 H] + SiH₄ → [Al with 3 H] + SiH₃F. Its own record lists a doubt.", "r²SCAN+rVV10": 1.05, "HSE06-D3(BJ)": 0.93, "rev-vdW-DF2": 0.91, "RPBE": 0.74, "ωB97M-V": 1.01}, {"member": "fluorinated β-Ga₂O₃(010), with 11.6 F per nm²", "note": "One of its states wasn't found as a sound minimum, though it may have one."}, {"member": "α-AlF₃(01-12) at its fivefold site", "note": "[Al with 2 H] + SiH₄ → [Al with 3 H] + SiH₃F. With 2 H, a form with a ligand on a neighbouring atom may lie lower. With 2 H, 1 H lies under the surface, and no way there was calculated. So that state's energy isn't that of binding on top. With 3 H, a form with a ligand on a neighbouring atom may lie lower. With 3 H, 1 H lies under the surface, and no way there was calculated. So that state's energy isn't that of binding on top.", "r²SCAN+rVV10": 1.23, "HSE06-D3(BJ)": 1.1, "rev-vdW-DF2": 1.07, "RPBE": 0.89, "ωB97M-V": 1.2}, {"member": "α-AlF₃(01-12) at its sixfold site", "note": "[Al with 2 H] + SiH₄ → [Al with 3 H] + SiH₃F. With 2 H, a form with a ligand on a neighbouring atom may lie lower. With 3 H, a form with a ligand on a neighbouring atom may lie lower.", "r²SCAN+rVV10": 1.17, "HSE06-D3(BJ)": 1.05, "rev-vdW-DF2": 1.01, "RPBE": 0.85, "ωB97M-V": 1.13}, {"member": "α-AlF₃(01-12) with one added AlF₃ unit", "note": "[Al with 2 H] + SiH₄ → [Al with 3 H] + SiH₃F. With 3 H, a form with a ligand on a neighbouring atom may lie lower. By a learned potential, the surface with 2 H on its Al atom and 2 F fewer is metastable by about 0.2 eV.", "r²SCAN+rVV10": 1.22, "HSE06-D3(BJ)": 1.11, "rev-vdW-DF2": 1.1, "RPBE": 0.98, "ωB97M-V": 1.2}, {"member": "α-AlF₃(11-20)", "note": "[Al with 2 H] + SiH₄ → [Al with 3 H] + SiH₃F. With 3 H, 1 H lies under the surface, and no way there was calculated. So that state's energy isn't that of binding on top. By a learned potential, the surface with 3 H on its Al atom and 3 F fewer is metastable by about 0.6 eV.", "r²SCAN+rVV10": 1.19, "HSE06-D3(BJ)": 1.06, "rev-vdW-DF2": 1.03, "RPBE": 0.88, "ωB97M-V": 1.15}, {"member": "β-ZrF₄(-111)", "note": "[Zr with 2 H] + SiH₄ → [Zr with 3 H] + SiH₃F. With 2 H, a form with a ligand on a neighbouring atom may lie lower. With 2 H, 1 H lies under the surface, and no way there was calculated. So that state's energy isn't that of binding on top. With 2 H, the Zr atom has moved 3.1 Å from its site. With 3 H, a form with a ligand on a neighbouring atom may lie lower. With 3 H, 2 H lie under the surface, and no way there was calculated. So that state's energy isn't that of binding on top. With 3 H, the Zr atom has moved 3.1 Å from its site.", "r²SCAN+rVV10": 0.68, "HSE06-D3(BJ)": 0.51, "rev-vdW-DF2": 0.59, "RPBE": 0.4, "ωB97M-V": 0.67}, {"member": "β-ZrF₄(100)", "note": "[Zr with 2 H] + SiH₄ → [Zr with 3 H] + SiH₃F. With 2 H, a form with a ligand on a neighbouring atom may lie lower. With 2 H, 1 H lies under the surface, and no way there was calculated. So that state's energy isn't that of binding on top. With 3 H, a form with a ligand on a neighbouring atom may lie lower. With 3 H, 1 H lies under the surface, and no way there was calculated. So that state's energy isn't that of binding on top.", "r²SCAN+rVV10": 0.96, "HSE06-D3(BJ)": 0.89, "rev-vdW-DF2": 0.88, "RPBE": 0.74, "ωB97M-V": 1.04}, {"member": "β-ZrF₄(100) with one added ZrF₄ unit", "note": "[Zr with 2 H] + SiH₄ → [Zr with 3 H] + SiH₃F. It starts from a rebuilt surface, 0.06 eV below the prepared one in r²SCAN+rVV10, in which the Zr atom has 6 F as neighbours. HSE06-D3(BJ), rev-vdW-DF2 and above all RPBE put the prepared surface below the rebuilt one, which shifts their values wherever only one side is rebuilt. With 2 H, a form with a ligand on a neighbouring atom may lie lower. With 2 H, the Zr atom has moved 2.8 Å from its place in the rebuilt surface. With 3 H, a form with a ligand on a neighbouring atom may lie lower. With 3 H, 1 H lies under the surface, and no way there was calculated. So that state's energy isn't that of binding on top. With 3 H, the Zr atom has moved 2.8 Å from its place in the rebuilt surface.", "r²SCAN+rVV10": 0.67, "HSE06-D3(BJ)": 0.47, "rev-vdW-DF2": 0.52, "RPBE": 0.27, "ωB97M-V": 0.63}]}, {"quantity": "the energy of the whole removal from this site by that reagent, in eV", "methods_and_checks": ["A model of a step in thermal atomic layer etching. Materials and reagents are varied systematically, so this pair needn't be a known or workable etch. Each value is the energy of its equation's right side less the left, so a large positive one is a very unfavourable step. What isn't in square brackets is a gas. Each gas is the one written molecule, though some would condense or form dimers, as those of Al and Ga do strongly. Plane-wave PAW DFT, with no zero-point terms. Learned potentials proposed the structures, r²SCAN+rVV10 converged them, and any other method is a single point on those. RPBE has no dispersion term, so can put a state that dispersion binds, as it does a large adsorbed molecule, far too high. This sort missed our check against the temperatures at which chlorosilanes and TiCl₄ begin to etch fluoride powders, which tests only an order. Over 17 cases, the energy of an atom's whole removal from one flat face in r²SCAN+rVV10 put 28 of 38 like pairs (74%) in the measured order, where the mark was 75% and chance gives 50%. Those cases rest on seven slabs, and no other ligand or sort of surface was tested. With two or more ligands on the atom, one search alone can miss a far lower form. "], "members": [{"member": "GaF₃(01-12) at its fivefold site", "note": "[surface] + 3 SiH₄ → [vacancy] + GaH₃ + 3 SiH₃F. In r²SCAN+rVV10 the vacancy can heal by 1.1 eV.", "r²SCAN+rVV10": 3.24, "HSE06-D3(BJ)": 2.75, "rev-vdW-DF2": 2.28, "RPBE": 1.01}, {"member": "HfF₄(-111)", "note": "[surface] + 3 SiH₄ → [vacancy] + HfH₃F + 3 SiH₃F. This slab ends otherwise than ZrF₄'s of the same face, with two terminal F on the site for one, so their difference isn't the element's.", "r²SCAN+rVV10": 6.48, "HSE06-D3(BJ)": 6.19, "rev-vdW-DF2": 5.87, "RPBE": 4.72, "ωB97M-V": 6.18}, {"member": "HfF₄(100)", "note": "[surface] + 3 SiH₄ → [vacancy] + HfH₃F + 3 SiH₃F.", "r²SCAN+rVV10": 7.17, "HSE06-D3(BJ)": 6.62, "rev-vdW-DF2": 6.21, "RPBE": 4.37, "ωB97M-V": 6.91}, {"member": "HfF₄(100) with one added HfF₄ unit", "note": "[surface] + 3 SiH₄ → [vacancy] + HfH₃F + 3 SiH₃F. It starts from a rebuilt surface, 0.09 eV below the prepared one in r²SCAN+rVV10, in which the Hf atom has 6 F as neighbours. HSE06-D3(BJ), rev-vdW-DF2 and above all RPBE put the prepared surface below the rebuilt one, which shifts their values wherever only one side is rebuilt.", "r²SCAN+rVV10": 5.74, "HSE06-D3(BJ)": 5.0, "rev-vdW-DF2": 4.79, "ωB97M-V": 5.49}, {"member": "InF₃(01-12)", "note": "[surface] + 3 SiH₄ → [vacancy] + InH₃ + 3 SiH₃F.", "r²SCAN+rVV10": 2.71, "HSE06-D3(BJ)": 2.21, "rev-vdW-DF2": 1.8, "RPBE": 0.73, "ωB97M-V": 2.34}, {"member": "LaF₃(0001)", "note": "[surface] + 3 SiH₄ → [vacancy] + LaH₃ + 3 SiH₃F.", "r²SCAN+rVV10": 10.51, "HSE06-D3(BJ)": 10.0, "rev-vdW-DF2": 9.68, "RPBE": 7.49, "ωB97M-V": 10.55}, {"member": "SnF₄(001)", "note": "[surface] + 3 SiH₄ → [vacancy] + SnH₃F + 3 SiH₃F.", "r²SCAN+rVV10": 2.19, "HSE06-D3(BJ)": 1.57, "rev-vdW-DF2": 0.92, "RPBE": -0.64, "ωB97M-V": 1.71}, {"member": "YF₃(010)", "note": "[surface] + 3 SiH₄ → [vacancy] + YH₃ + 3 SiH₃F.", "r²SCAN+rVV10": 10.56, "HSE06-D3(BJ)": 9.93, "rev-vdW-DF2": 9.7, "RPBE": 7.7, "ωB97M-V": 10.46}, {"member": "amorphous AlF₃", "note": "[surface] + 3 SiH₄ → [vacancy] + AlH₃ + 3 SiH₃F. Its own record lists a doubt.", "r²SCAN+rVV10": 6.26, "HSE06-D3(BJ)": 5.75, "rev-vdW-DF2": 5.49, "RPBE": 4.31, "ωB97M-V": 5.94}, {"member": "amorphous AlOF", "note": "[surface] + 3 SiH₄ → [vacancy] + AlH₃ + 3 SiH₃F. It starts from a rebuilt surface, 0.21 eV below the prepared one in r²SCAN+rVV10, in which the Al atom has 4 F and 2 O as neighbours. An O and an F have also traded sites about 5 Å from that atom, which gives 0.05 eV of that gain. Around the vacancy, 1 of the surface's own O has changed site. That state's energy includes this, on which the methods can differ much. In r²SCAN+rVV10 the vacancy can heal by 0.8 eV. Its own record lists a doubt.", "r²SCAN+rVV10": 7.44, "HSE06-D3(BJ)": 7.06, "rev-vdW-DF2": 6.4, "RPBE": 4.67, "ωB97M-V": 7.15}, {"member": "amorphous Al₂O₃ with 7.2 F per nm²", "note": "[surface] + 3 SiH₄ → [vacancy] + AlH₃ + 3 SiH₃F. The whole face can rebuild to a lower form. Its own record lists a doubt.", "r²SCAN+rVV10": 5.2, "HSE06-D3(BJ)": 5.03, "rev-vdW-DF2": 4.57, "RPBE": 3.63, "ωB97M-V": 4.9}, {"member": "amorphous HfF₄", "note": "[surface] + 3 SiH₄ → [vacancy] + HfH₃F + 3 SiH₃F. Its own record lists a doubt.", "r²SCAN+rVV10": 6.52, "HSE06-D3(BJ)": 6.12, "rev-vdW-DF2": 5.75, "RPBE": 4.28, "ωB97M-V": 6.28}, {"member": "amorphous HfOF₂", "note": "[surface] + 3 SiH₄ → [vacancy] + HfH₃F + 3 SiH₃F. It starts from a rebuilt surface, 0.24 eV below the prepared one in r²SCAN+rVV10, in which the Hf atom has moved 2.1 Å and has 6 F and 1 O as neighbours. Its own record lists a doubt.", "r²SCAN+rVV10": 6.71, "HSE06-D3(BJ)": 6.04, "rev-vdW-DF2": 5.77, "ωB97M-V": 6.51}, {"member": "amorphous HfO₂ with 6.7 F per nm²", "note": "[surface] + 3 SiH₄ → [vacancy] + HfH₃F + 3 SiH₃F. It starts from a rebuilt surface, 0.21 eV below the prepared one in r²SCAN+rVV10, in which the Hf atom has 5 F and 1 O as neighbours. An O and an F beside that atom have traded sites. Around the vacancy, 1 of the surface's own O has changed site. That state's energy includes this, on which the methods can differ much. The whole face can rebuild to a lower form. Its own record lists a doubt.", "r²SCAN+rVV10": 8.05, "HSE06-D3(BJ)": 7.66, "rev-vdW-DF2": 7.16, "RPBE": 5.53, "ωB97M-V": 7.89}, {"member": "amorphous ZrF₄", "note": "[surface] + 3 SiH₄ → [vacancy] + ZrH₃F + 3 SiH₃F. Its own record lists a doubt.", "r²SCAN+rVV10": 6.61, "HSE06-D3(BJ)": 6.28, "rev-vdW-DF2": 6.09, "ωB97M-V": 6.38}, {"member": "fluorinated anatase TiO₂(101), with 10.3 F per nm²", "note": "[surface] + 3 SiH₄ → [vacancy] + TiH₃F + 3 SiH₃F. Around the vacancy, 1 of the surface's own O has changed site. That state's energy includes this, on which the methods can differ much.", "r²SCAN+rVV10": 6.81, "HSE06-D3(BJ)": 6.63, "rev-vdW-DF2": 6.12, "RPBE": 4.52, "ωB97M-V": 6.28}, {"member": "fluorinated bixbyite Y₂O₃(111), with 3.1 F per nm²", "note": "[surface] + 3 SiH₄ → [vacancy] + YH₃ + 3 SiH₃F.", "r²SCAN+rVV10": 12.56, "HSE06-D3(BJ)": 12.27, "rev-vdW-DF2": 11.77, "RPBE": 10.03, "ωB97M-V": 12.65}, {"member": "fluorinated monoclinic HfO₂(-111), with 18.3 F per nm²", "note": "[surface] + 3 SiH₄ → [vacancy] + HfH₃F + 3 SiH₃F. It starts from a rebuilt surface, 1.19 eV below the prepared one in r²SCAN+rVV10, in which the Hf atom has already come out onto the surface, 6.3 Å from its site, and has 6 F as neighbours. An O and an F have also traded sites 8 Å from that atom, which gives 0.2 eV of that gain. The whole face can rebuild to a lower form. Its own record lists a doubt.", "r²SCAN+rVV10": 6.3, "HSE06-D3(BJ)": 5.98, "rev-vdW-DF2": 5.71, "RPBE": 4.59, "ωB97M-V": 6.09}, {"member": "fluorinated monoclinic ZrO₂(-111), with 18.0 F per nm²", "note": "[surface] + 3 SiH₄ → [vacancy] + ZrH₃F + 3 SiH₃F. It starts from a rebuilt surface, 0.85 eV below the prepared one in r²SCAN+rVV10, in which the Zr atom has already come out onto the surface, 6.4 Å from its site, and has 6 F as neighbours. An O and an F have also traded sites 8 Å from that atom, which gives 0.2 eV of that gain. The whole face can rebuild to a lower form. Its own record lists a doubt.", "r²SCAN+rVV10": 6.29, "HSE06-D3(BJ)": 6.02, "rev-vdW-DF2": 5.79, "RPBE": 4.65, "ωB97M-V": 6.12}, {"member": "fluorinated rutile SnO₂(110), with 9.3 F per nm²", "note": "[surface] + 3 SiH₄ → [vacancy] + SnH₃F + 3 SiH₃F. Its own record lists a doubt.", "r²SCAN+rVV10": 3.58, "HSE06-D3(BJ)": 3.26, "rev-vdW-DF2": 2.34, "RPBE": 0.56, "ωB97M-V": 3.4}, {"member": "fluorinated α-Al₂O₃(0001), with 10.2 F per nm²", "note": "[surface] + 3 SiH₄ → [vacancy] + AlH₃ + 3 SiH₃F. It starts from a rebuilt surface, 0.97 eV below the prepared one in r²SCAN+rVV10, in which the Al atom has moved 5.5 Å and has 3 F and 3 O as neighbours. Its own record lists a doubt.", "r²SCAN+rVV10": 6.33, "HSE06-D3(BJ)": 6.11, "rev-vdW-DF2": 5.69, "RPBE": 4.74, "ωB97M-V": 6.04}, {"member": "fluorinated α-Al₂O₃(0001), with 15.3 F per nm²", "note": "[surface] + 3 SiH₄ → [vacancy] + AlH₃ + 3 SiH₃F. Its own record lists a doubt.", "r²SCAN+rVV10": 6.73, "HSE06-D3(BJ)": 6.42, "RPBE": 4.33, "ωB97M-V": 6.41}, {"member": "fluorinated β-Ga₂O₃(010), with 11.6 F per nm²", "note": "[surface] + 3 SiH₄ → [vacancy] + GaH₃ + 3 SiH₃F. In r²SCAN+rVV10 the vacancy can heal by 1.2 eV. The whole face can rebuild to a lower form.", "r²SCAN+rVV10": 3.45, "HSE06-D3(BJ)": 2.87, "rev-vdW-DF2": 2.53, "RPBE": 0.94, "ωB97M-V": 3.24}, {"member": "α-AlF₃(01-12) at its fivefold site", "note": "[surface] + 3 SiH₄ → [vacancy] + AlH₃ + 3 SiH₃F. In r²SCAN+rVV10 the vacancy can heal by 0.7 eV.", "r²SCAN+rVV10": 7.57, "HSE06-D3(BJ)": 7.05, "rev-vdW-DF2": 6.56, "RPBE": 5.12, "ωB97M-V": 7.2}, {"member": "α-AlF₃(01-12) at its sixfold site", "note": "[surface] + 3 SiH₄ → [vacancy] + AlH₃ + 3 SiH₃F. In r²SCAN+rVV10 the vacancy can heal by 0.8 eV.", "r²SCAN+rVV10": 7.63, "HSE06-D3(BJ)": 7.12, "rev-vdW-DF2": 6.62, "RPBE": 5.2, "ωB97M-V": 7.26}, {"member": "α-AlF₃(01-12) with one added AlF₃ unit", "note": "[surface] + 3 SiH₄ → [vacancy] + AlH₃ + 3 SiH₃F.", "r²SCAN+rVV10": 5.39, "HSE06-D3(BJ)": 5.01, "rev-vdW-DF2": 4.66, "RPBE": 3.7, "ωB97M-V": 5.06}, {"member": "α-AlF₃(11-20)", "note": "[surface] + 3 SiH₄ → [vacancy] + AlH₃ + 3 SiH₃F. In r²SCAN+rVV10 the vacancy can heal by 0.9 eV.", "r²SCAN+rVV10": 6.15, "HSE06-D3(BJ)": 5.73, "rev-vdW-DF2": 5.33, "RPBE": 4.11, "ωB97M-V": 5.8}, {"member": "β-ZrF₄(-111)", "note": "[surface] + 3 SiH₄ → [vacancy] + ZrH₃F + 3 SiH₃F.", "r²SCAN+rVV10": 6.38, "HSE06-D3(BJ)": 5.97, "rev-vdW-DF2": 5.72, "RPBE": 4.29, "ωB97M-V": 6.15}, {"member": "β-ZrF₄(100)", "note": "[surface] + 3 SiH₄ → [vacancy] + ZrH₃F + 3 SiH₃F.", "r²SCAN+rVV10": 7.08, "HSE06-D3(BJ)": 6.65, "rev-vdW-DF2": 6.26, "RPBE": 4.41, "ωB97M-V": 6.9}, {"member": "β-ZrF₄(100) with one added ZrF₄ unit", "note": "[surface] + 3 SiH₄ → [vacancy] + ZrH₃F + 3 SiH₃F. It starts from a rebuilt surface, 0.06 eV below the prepared one in r²SCAN+rVV10, in which the Zr atom has 6 F as neighbours. HSE06-D3(BJ), rev-vdW-DF2 and above all RPBE put the prepared surface below the rebuilt one, which shifts their values wherever only one side is rebuilt.", "r²SCAN+rVV10": 5.73, "HSE06-D3(BJ)": 5.09, "rev-vdW-DF2": 4.91, "ωB97M-V": 5.53}]}]}